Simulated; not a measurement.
{"formula": "Rh2S3", "space_group": "Pbcn", "property": "elastic stiffness", "method": {"name": "r²SCAN, from the stresses under strains of about 1% with the atoms relaxed, at 0 K", "program": "dft", "known_error": "In our tests of r²SCAN on semiconductors and insulators without moments, the bulk modulus was typically 6% from the measured one (167 crystals), and the shear modulus 4%, mostly too high (57)."}, "notes": ["The constants are the independent ones, in Voigt's notation, with x along a and y in the plane of a and b.", "The first three moduli are a polycrystal's, as Hill's means of Reuss's and Voigt's bounds, and they give the sound speeds and the Debye temperature. The hydrostatic bulk modulus is a single crystal's, in the limit of zero pressure. The minimum conductivity is Cahill's estimate of what vibrations alone would carry in the same solid fully disordered, at high temperature, and isn't the crystal's.", "An elastically stable crystal can still have unstable vibrations."], "caution": "The crystal's structure or ground state is in some doubt; see the notes after the results.", "values": {"bulk_modulus_GPa": 161, "shear_modulus_GPa": 87.2, "young_modulus_GPa": 222, "poisson_ratio": 0.27, "elastically_stable": true, "elastic_constants_GPa": {"C11": 295, "C12": 86.4, "C13": 81.3, "C22": 279, "C23": 132, "C33": 274, "C44": 119, "C55": 68.1, "C66": 77.8}, "density_g_per_cm3": 6.37, "hydrostatic_bulk_modulus_GPa": 160, "bulk_modulus_bounds_GPa": [160, 161], "shear_modulus_bounds_GPa": [84.9, 89.5], "universal_anisotropy_index": 0.27, "bulk_over_shear_modulus": 1.84, "young_moduli_along_x_y_z_GPa": [261, 207, 205], "linear_compressibilities_along_x_y_z_per_TPa": [2.26, 1.91, 2.06], "longitudinal_sound_speed_km_per_s": 6.6, "transverse_sound_speed_km_per_s": 3.7, "mean_sound_speed_km_per_s": 4.12, "debye_temperature_K": 489, "minimum_lattice_thermal_conductivity_W_per_m_K": 1.2}, "measured": ["Measured: density 6.4 g/cm³ (298 K).", "Measured: density 6.4 g/cm³ (orthorhombic)."], "structure": {"cell": {"a": 8.514, "b": 6.005, "c": 6.163}, "sites": [["Rh", "8d", 0.1064, 0.2487, 0.0327], ["S", "4c", 0, 0.548, 0.25], ["S", "8d", 0.1515, 0.1092, 0.3935]], "relaxed_in": "r²SCAN", "starting_structure": "a measured one from the Crystallography Open Database"}, "ground_state": {"method": "r²SCAN", "program": "dft", "energy_above_hull_meV_per_atom": 0, "magnetic_order": "none"}, "notes_on_the_results": {"notes": ["The remaining notes are on the crystal's structure and ground state.", "In r²SCAN, a gap as narrow as this crystal's is often half the real one, or less."]}, "run_times": {"this_property": ["r²SCAN relaxation in a fixed cell for the elastic constants, 6 runs (20 atoms, 968 k-points): from 3.4 min (4 steps) to 5.8 min (5 steps) on 16 vCPUs (AMD EPYC), summing to 25 min."]}}